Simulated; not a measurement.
{"formula": "Pd3Cu3Au2", "space_group": "Pmmm", "property": "relaxed structure and formation energy", "method": {"name": "r²SCAN", "program": "dft", "known_error": "On alloys and other crystals with few anions or none in our tests, it missed measured formation enthalpies by 0.05 eV per atom and volumes by 1.5% on average. Its competing phases and elements may have used any of our builds. Put on one zero, their energies agreed within 0.13 meV per atom in nine of ten, but about one magnetic run in fifty ended in another state."}, "notes": ["A learned potential took the relaxation's first steps, and DFT finished it. No distortion of lower symmetry was looked for, except any that an order of spins or orbitals brings, so the crystal may be unstable against one.", "The values with spin–orbit coupling rest on a further run, with no atom moved. All the others leave it out.", "The hull is built from a list of measured and predicted phases of these elements, in the same method. Most of those were relaxed by a learned potential and then loosely by DFT, which in a few left the potential's cell as it was.", "In our tests the cohesive energies of 22 transition metals missed by 0.4 eV per atom on average, and a compound carries its elements' errors in proportion.", "The states at the Fermi level are averaged over about 0.1 eV.", "A label such as Pd1 counts that element's sites, in the structure's order.", "The formation energy is relative to fcc Pd (ferromagnetic in r²SCAN, unlike the real metal; the moments lower that metal by about 10 meV per Pd atom), fcc Cu and fcc Au.", "Our list of phases has no other structure of this formula, so none was compared."], "values": {"formation_energy_eV_per_atom": -0.11, "energy_above_hull_meV_per_atom": 28, "cohesive_energy_eV_per_atom": 3.96, "band_gap_eV": 0.0, "states_at_fermi_level_per_eV_per_atom": 0.36, "unenhanced_sommerfeld_coefficient_mJ_per_K2_per_mol_of_atoms": 0.85, "density_g_per_cm3": 13.06, "volume_Å3_per_atom": 14.36, "magnetic_order": "none", "formation_energy_with_spin_orbit_eV_per_atom": -0.118, "band_gap_with_spin_orbit_eV": 0.0, "states_at_fermi_level_with_spin_orbit_per_eV_per_atom": 0.37, "dimensions_of_bonding": 3, "is_polar": false, "nearest_neighbours_Å": {"Cu–Au": 2.65, "Pd–Cu": 2.69, "Pd–Pd": 2.71}, "neighbours": {"Pd1": "4 Cu at 2.70 Å, 4 Pd at 2.71 Å and 4 Au at 2.82 Å [cuboctahedron]", "Pd2": "8 Cu (4 at 2.69 and 4 at 2.71 Å) and 4 Au at 2.73 Å [cuboctahedron]", "Pd3": "4 Pd at 2.71 Å, 4 Au at 2.74 Å and 4 Cu at 2.78 Å [cuboctahedron]", "Cu1": "4 Au at 2.65 Å, 4 Pd at 2.71 Å and 4 Cu at 2.77 Å [cuboctahedron]", "Cu2": "6 Pd (2 at 2.69, 2 at 2.70 and 2 at 2.78 Å), 4 Au at 2.71 Å and 2 Cu at 2.77 Å [cuboctahedron]", "Au": "6 Cu (2 at 2.65 and 4 at 2.71 Å) and 6 Pd (2 at 2.73, 2 at 2.74 and 2 at 2.82 Å) [cuboctahedron]"}, "shortest_distances_of_other_pairs_Å": {"Au–Au": 3.72}, "lowest_mixture_of_other_formulas": [{"formula": "Pd3Cu2Au3", "space_group": "Immm", "share_of_atoms": 0.5, "formation_energy_eV_per_atom": -0.138, "structure_is_from": "OQMD"}, {"formula": "Pd5Cu6Au", "space_group": "Cmmm", "share_of_atoms": 0.375, "formation_energy_eV_per_atom": -0.139, "structure_is_from": "OQMD"}, {"formula": "PdCu2Au", "space_group": "I4/mmm", "share_of_atoms": 0.125, "formation_energy_eV_per_atom": -0.14, "structure_is_from": "OQMD"}], "energy_above_that_mixture_meV_per_atom": 28}, "structure": {"cell": {"a": 3.724, "b": 3.948, "c": 7.814}, "sites": [["Pd", "1a", 0, 0, 0], ["Pd", "1c", 0, 0, 0.5], ["Pd", "1f", 0.5, 0.5, 0], ["Cu", "1h", 0.5, 0.5, 0.5], ["Cu", "2s", 0.5, 0, 0.2511], ["Au", "2r", 0, 0.5, 0.258]], "relaxed_in": "r²SCAN", "before_relaxation": {"source": "a calculated one from the Alexandria database", "space_group": "Pmmm", "cell": {"a": 3.74, "b": 4.004, "c": 7.957}, "sites": [["Pd", "1a", 0, 0, 0], ["Pd", "1c", 0, 0, 0.5], ["Pd", "1f", 0.5, 0.5, 0], ["Cu", "1h", 0.5, 0.5, 0.5], ["Cu", "2s", 0.5, 0, 0.25], ["Au", "2r", 0, 0.5, 0.2579]]}}, "notes_on_the_results": {"notes": ["No lower state came from starting with parallel or opposed spins."]}, "run_times": {"relaxation_and_ground_state": ["The learned potential PET-MAD, first guess at the structure, which DFT may not use (8 atoms): 10 s on 4 vCPUs (Intel Xeon).", "r²SCAN single point, 10 runs (8 atoms): from 9 s (300 k-points, light settings) to 29 s (770 k-points) on 4 vCPUs (AMD EPYC), summing to 2.8 min.", "r²SCAN single point, 4 runs (16 atoms, spin-polarised, light settings): from 13 s (150 k-points) to 22 s (160 k-points) on 16 vCPUs (AMD EPYC), summing to 74 s.", "r²SCAN relaxation, 2 runs (8 atoms): 12 s (320 k-points, 6 steps) and 19 s (770 k-points, 7 steps) on 16 vCPUs (AMD EPYC).", "r²SCAN single point with band energies (8 atoms, 384 k-points, bands at 330 k-points): 11 s on 16 vCPUs (AMD EPYC).", "r²SCAN single point with density of states (8 atoms, 160 k-points, 1,280-point k-mesh for the density of states): 25 s on 4 vCPUs (AMD EPYC).", "r²SCAN+SOC single point with density of states (8 atoms, 160 k-points, 1,280-point k-mesh for the density of states): 28 s on 16 vCPUs (AMD EPYC).", "Together these used 52 vCPU-minutes."]}}